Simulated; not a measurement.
{"formula": "KMgCoCl5", "space_group": "C2/c", "property": "Bader charges", "method": {"name": "r²SCAN+U+rVV10 (U = 2.3 eV on Co), with Bader's analysis of the density", "program": "our DFT code", "known_error": "In our tests on over 100 crystals, our DFT code's and VASP's mean charges of an element differed by 0.01 e in the median, and by about 0.3 e at most, in perchlorates, where our DFT code's match a calculation with all the electrons."}, "notes": ["Sites are numbered by element in the order of the structure's list, and are given only where an element's atoms differ by 0.05 e or more.", "A Bader charge is not an oxidation state: in a salt it's usually smaller, and in an alloy it also counts how the atoms share the space.", "Our own script averages the atoms' charges, and gives any maximum of the density on a bond between two like atoms of a non-metal or metalloid to those atoms.", "The remaining notes are on the crystal's structure and ground state.", "In our tests on five chlorides and bromides, the gap in r²SCAN with a U was up to 1.5 eV too narrow.", "r²SCAN+U+rVV10 can choose the wrong magnetic order, or give one to a crystal that really has none."], "values": {"mean_charges_e": {"K": 0.87, "Mg": 1.74, "Co": 1.24, "Cl": -0.77}, "charges_of_unlike_sites_e": {"Cl1": -0.86, "Cl2": -0.75, "Cl3": -0.75}, "mean_basin_volumes_Å3": {"K": 21.1, "Mg": 5.6, "Co": 12.9, "Cl": 32.0}}, "structure": {"cell": {"a": 8.444, "b": 11.301, "c": 9.017, "beta": 111.7}, "sites": [["K", "4e", 0, 0.3445, 0.25], ["Mg", "4a", 0, 0, 0], ["Co", "4e", 0, 0.6856, 0.25], ["Cl", "4e", 0, 0.0733, 0.25], ["Cl", "8f", 0.1161, 0.2019, 0.6078], ["Cl", "8f", 0.1897, 0.4298, 0.9433]], "relaxed_in": "r²SCAN+U+rVV10 (U = 2.3 eV on Co)", "starting_structure": "a calculated one from the Alexandria database"}, "ground_state": {"method": "r²SCAN+U+rVV10", "program": "our DFT code", "energy_above_hull_meV_per_atom": 37, "magnetic_order": "antiferromagnetic"}, "run_times": {"this_property": ["Our DFT code, r²SCAN+U+rVV10 single point with Bader charges (32 atoms, 48 k-points, spin-polarised): 79 s on 16 vCPUs (AMD EPYC)."]}}